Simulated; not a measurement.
{"formula": "V6MoCr3", "space_group": "P2_1/m", "property": "magnetic ground state among collinear orders", "method": {"name": "r²SCAN", "program": "dft", "known_error": "On metals of V to Ni other than oxides and halides in our tests, it told rightly whether a magnet has a net moment or is an antiferromagnet in 82 of 96, made strong magnets' net moments 14% too large on average, and gave moments to 13 of 22 that have no magnetic order. Its competing phases and elements may have used any of our builds. Put on one zero, their energies agreed within 0.13 meV per atom in nine of ten, but about one magnetic run in fifty ended in another state."}, "notes": ["The moments are spins alone, and a site's is that within a sphere whose radius is about 0.4 of its atom's shortest bond.", "A label such as V1 counts that element's sites, in the structure's order.", "r²SCAN puts the magnetic metals Cr, Fe and Co too low in energy beside many of their compounds, so one that has been made can seem unstable, most of all where that element is among its competing phases.", "Plain r²SCAN's moments in the antiferromagnetic metals that we tested were about right where the measured ones are large, but 1 to 2 μB too high where those are about 2 μB or less. Plain r²SCAN also gives moments, small or large, to many metals that have no magnetic order."], "caution": "Some of these results are doubtful; see the notes after them.", "structure": {"cell": {"a": 7.297, "b": 4.165, "c": 8.973, "beta": 105.95}, "sites": [["V", "2e", 0.0483, 0.25, 0.4019], ["V", "2e", 0.2422, 0.25, 0.9988], ["V", "2e", 0.3499, 0.25, 0.3064], ["V", "2e", 0.4458, 0.25, 0.5973], ["V", "2e", 0.658, 0.25, 0.2035], ["V", "2e", 0.8546, 0.25, 0.7973], ["Mo", "2e", 0.5511, 0.25, 0.8958], ["Cr", "2e", 0.1445, 0.25, 0.6978], ["Cr", "2e", 0.7516, 0.25, 0.4972], ["Cr", "2e", 0.9545, 0.25, 0.103]], "relaxed_in": "r²SCAN", "starting_structure": "a calculated one from the Alexandria database"}, "values": {"magnetic_order": "antiferromagnetic", "kind_of_order_is_decided_in_this_method": false, "net_moment_μB_per_formula_unit": 0.0, "site_moments_μB": {"V1": [0.95, -0.95], "V2": [0.64, -0.64], "V3": [0.16, -0.16], "V4": [0.6, -0.6], "V5": [0.75, -0.75], "V6": [0.76, -0.76], "Cr1": [1.52, -1.52], "Cr2": [1.53, -1.53], "Cr3": [1.48, -1.48]}, "list_of_orders": [{"order": "the ground state's order (spins opposed in all of the Cr1–V6 pairs at 2.50 Å, all of the Cr3–V2 pairs at 2.52 Å, all of the Cr1–V1 pairs at 2.54 Å, none of the V3–V4 pairs at 2.54 Å and all at 2.59 Å)", "energy_meV_per_magnetic_atom": -0.7}, {"order": "Cr opposed to V (spins opposed in all of the Cr1–V6 pairs at 2.50 Å, all of the Cr3–V2 pairs at 2.52 Å, all of the Cr1–V1 pairs at 2.54 Å, none of the V3–V4 pairs at 2.54 Å and none at 2.59 Å) (0.6 to 1.1 μB on V)", "energy_meV_per_magnetic_atom": 0}, {"order": "spins opposed in all of the Cr1–V6 pairs at 2.50 Å, none of the Cr3–V2 pairs at 2.52 Å, all of the Cr1–V1 pairs at 2.54 Å, none of the V3–V4 pairs at 2.54 Å and none at 2.59 Å", "energy_meV_per_magnetic_atom": 6.0}]}, "ground_state": {"method": "r²SCAN", "program": "dft", "energy_above_hull_meV_per_atom": 41}, "notes_on_the_results": {"notes": ["By their coarse meshes of k-points, the list's energies can be several meV off.", "The magnetic order is undecided, since the lowest states are too close to rank with confidence. One of them has a net moment of 1.1 μB per formula unit, and the values are for another. Spins are opposed in all of the Cr1–V6 pairs at 2.51 Å and in all of the Cr3–V2 pairs at 2.52 Å.", "This is the lowest state found from 56 collinear starts. The list's distances and energies, per magnetic atom, are from rougher runs with fewer k-points, on the structure relaxed from parallel spins. With the two compared states relaxed and with the full k-points, this state lies 3.5 meV per magnetic atom below the state that parallel spins led to. Some spins of a parallel start turned over by themselves, so there is no relaxed parallel state to compare with. The list leaves out further states, from +6.0 up. The atoms that count as magnetic here are 5/6 of the V and all of the Cr."]}}